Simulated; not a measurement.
{"series": "Core levels of the products of the adsorption of Br2 on Ru(0001)", "what_changes": "how the surface is ended", "about": "These values are gathered from the members' own records, and the series may have further members that aren't given here. A pair of members is compared in the methods that have both. The methods disagree on it if two put it in opposite orders, each by more than any stated margin, and it's otherwise too close to tell if one is within that margin. Signs are counted likewise. A percentage is null where the mean size is within the margin. Agreement between methods doesn't show that they're right.", "quantities": [{"quantity": "Br 3d5/2 binding energy from the Fermi level, in eV", "methods_and_checks": ["Plane-wave PAW DFT in VASP 6.6.1, as the difference of total energies with and without a core hole, corrected on a surface for the hole's periodic images. Each functional takes the same structure, which r²SCAN+rVV10 in our DFT code relaxed, mostly from a learned potential's proposal. Each element's binding energies are tied to one measured line, so the functionals' agreement on their size shows little, and it's their changes between members that test them. The runs have a frozen core, and on our test molecules r²SCAN's 2p shifts of Al, Si, P and S were on average 6 to 7% larger than all-electron PySCF's, by up to 0.6 eV, and some metals' were off by as large a share or more. A small shift whose initial- and final-state parts nearly cancel can be off by a larger one. A member with unlike atoms of an element gives the sort that its note names. Unless the quantity names an element, that atom can be of another element from one member to the next, as the one that binds comes first. Outside metals each face has its own zero, its vacuum level, so a change of binding energy between faces includes that of their potentials, and spectra wouldn't show it as it stands. Members can differ in their site and coverage, and their own records have the known errors."], "members": [{"member": "bare Ru(0001)", "note": "3d5/2 of Br, bonded to 3 Ru of the surface", "r²SCAN": 69.28, "RPBE": 69.39, "PBEsol": 69.39}, {"member": "Ru(0001), with a full layer of H in fcc hollows", "note": "3d5/2 of Br, bonded to 3 Ru of the surface", "r²SCAN": 68.98, "RPBE": 69.1, "PBEsol": 69.15}, {"member": "Ru(0001), with a quarter layer of O in hcp hollows (2×2)", "note": "3d5/2 of Br, bonded to 3 Ru of the surface", "r²SCAN": 68.89, "RPBE": 69.02, "PBEsol": 69.04}], "agreement": {"margin": 0.1, "all methods": {"on_each_member's_sign": {"agree": 3, "disagree": 0}, "on_each_pair's_order": {"agree": 2, "disagree": 0, "too_close_to_tell": 1}}, "RPBE against r²SCAN": {"on_each_member's_sign": {"agree": 3, "disagree": 0}, "on_each_pair's_order": {"agree": 2, "disagree": 0, "too_close_to_tell": 1}, "mean_difference": 0.12, "mean_absolute_difference_as_percent_of_the_mean_size": 0.2, "mean_absolute_difference_in_changes_between_members_as_percent_of_their_mean_size": 5.1}, "PBEsol against r²SCAN": {"on_each_member's_sign": {"agree": 3, "disagree": 0}, "on_each_pair's_order": {"agree": 2, "disagree": 0, "too_close_to_tell": 1}, "mean_difference": 0.143, "mean_absolute_difference_as_percent_of_the_mean_size": 0.2, "mean_absolute_difference_in_changes_between_members_as_percent_of_their_mean_size": 15.4}}}, {"quantity": "shift from free Br2's Br bonded to Br, in eV", "methods_and_checks": ["Plane-wave PAW DFT in VASP 6.6.1, as the difference of total energies with and without a core hole, corrected on a surface for the hole's periodic images. Each functional takes the same structure, which r²SCAN+rVV10 in our DFT code relaxed, mostly from a learned potential's proposal. Each element's binding energies are tied to one measured line, so the functionals' agreement on their size shows little, and it's their changes between members that test them. The runs have a frozen core, and on our test molecules r²SCAN's 2p shifts of Al, Si, P and S were on average 6 to 7% larger than all-electron PySCF's, by up to 0.6 eV, and some metals' were off by as large a share or more. A small shift whose initial- and final-state parts nearly cancel can be off by a larger one. A member with unlike atoms of an element gives the sort that its note names. Unless the quantity names an element, that atom can be of another element from one member to the next, as the one that binds comes first. Outside metals each face has its own zero, its vacuum level, so a change of binding energy between faces includes that of their potentials, and spectra wouldn't show it as it stands. Members can differ in their site and coverage, and their own records have the known errors."], "members": [{"member": "bare Ru(0001)", "note": "3d5/2 of Br, bonded to 3 Ru of the surface; counted from free Br2's Br bonded to Br", "r²SCAN": -3.14, "RPBE": -3.14, "PBEsol": -2.91}, {"member": "Ru(0001), with a full layer of H in fcc hollows", "note": "3d5/2 of Br, bonded to 3 Ru of the surface; counted from free Br2's Br bonded to Br", "r²SCAN": -3.49, "RPBE": -3.45, "PBEsol": -3.29}, {"member": "Ru(0001), with a quarter layer of O in hcp hollows (2×2)", "note": "3d5/2 of Br, bonded to 3 Ru of the surface; counted from free Br2's Br bonded to Br", "r²SCAN": -3.37, "RPBE": -3.35, "PBEsol": -3.12}], "agreement": {"margin": 0.1, "all methods": {"on_each_member's_sign": {"agree": 3, "disagree": 0}, "on_each_pair's_order": {"agree": 2, "disagree": 0, "too_close_to_tell": 1}}, "RPBE against r²SCAN": {"on_each_member's_sign": {"agree": 3, "disagree": 0}, "on_each_pair's_order": {"agree": 2, "disagree": 0, "too_close_to_tell": 1}, "mean_difference": 0.02, "mean_absolute_difference_as_percent_of_the_mean_size": 0.6, "mean_absolute_difference_in_changes_between_members_as_percent_of_their_mean_size": 11.4}, "PBEsol against r²SCAN": {"on_each_member's_sign": {"agree": 3, "disagree": 0}, "on_each_pair's_order": {"agree": 3, "disagree": 0}, "mean_difference": 0.227, "mean_absolute_difference_as_percent_of_the_mean_size": 6.8, "mean_absolute_difference_in_changes_between_members_as_percent_of_their_mean_size": 14.3}}}, {"quantity": "shift from the substrate's own line, of a surface atom that the species has changed, in eV", "methods_and_checks": ["Plane-wave PAW DFT in VASP 6.6.1, as the difference of total energies with and without a core hole, corrected on a surface for the hole's periodic images. Each functional takes the same structure, which r²SCAN+rVV10 in our DFT code relaxed, mostly from a learned potential's proposal. Each element's binding energies are tied to one measured line, so the functionals' agreement on their size shows little, and it's their changes between members that test them. The runs have a frozen core, and on our test molecules r²SCAN's 2p shifts of Al, Si, P and S were on average 6 to 7% larger than all-electron PySCF's, by up to 0.6 eV, and some metals' were off by as large a share or more. A small shift whose initial- and final-state parts nearly cancel can be off by a larger one. A member with unlike atoms of an element gives the sort that its note names. Unless the quantity names an element, that atom can be of another element from one member to the next, as the one that binds comes first. Outside metals each face has its own zero, its vacuum level, so a change of binding energy between faces includes that of their potentials, and spectra wouldn't show it as it stands. Members can differ in their site and coverage, and their own records have the known errors."], "members": [{"member": "bare Ru(0001)", "note": "3d5/2 of surface Ru bonded to 9 Ru, and to Br of the species", "r²SCAN": -0.32, "RPBE": -0.3, "PBEsol": -0.28}, {"member": "Ru(0001), with a full layer of H in fcc hollows", "note": "3d5/2 of surface Ru bonded to 2 H and 9 Ru, and to Br of the species", "r²SCAN": -0.14, "RPBE": -0.13, "PBEsol": -0.14}, {"member": "Ru(0001), with a quarter layer of O in hcp hollows (2×2)", "note": "3d5/2 of surface Ru bonded to 9 Ru, and to Br of the species", "r²SCAN": -0.46, "RPBE": -0.42, "PBEsol": -0.4}], "agreement": {"margin": 0.1, "all methods": {"on_each_member's_sign": {"agree": 3, "disagree": 0}, "on_each_pair's_order": {"agree": 3, "disagree": 0}}, "RPBE against r²SCAN": {"on_each_member's_sign": {"agree": 3, "disagree": 0}, "on_each_pair's_order": {"agree": 3, "disagree": 0}, "mean_difference": 0.0233, "mean_absolute_difference_as_percent_of_the_mean_size": 7.6, "mean_absolute_difference_in_changes_between_members_as_percent_of_their_mean_size": 9.4}, "PBEsol against r²SCAN": {"on_each_member's_sign": {"agree": 3, "disagree": 0}, "on_each_pair's_order": {"agree": 3, "disagree": 0}, "mean_difference": 0.0333, "mean_absolute_difference_as_percent_of_the_mean_size": 10.9, "mean_absolute_difference_in_changes_between_members_as_percent_of_their_mean_size": 18.8}}}]}